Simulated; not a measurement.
{"title": "SiH₂CH₃* → SiH* + CH₄(g), at two bonded surface atoms (Si–SiH₂CH₃ and Si–H) on otherwise H-covered Si(110)", "sort": "elimination from an adsorbed fragment", "process": "epitaxy on Si from the vapour, or its doping, pretreatment or contamination", "equation": "SiH₂CH₃* → SiH* + CH₄(g)", "surface": "H-covered Si(110): unreconstructed. Each dangling bond bears H, except at the reacting site. The site is two bonded surface atoms (Si and Si), of which the first bears SiH₂CH₃ and the second H. In the equation, * marks a group on the surface.", "series": [{"series": "elimination from an adsorbed fragment, as the reaction changes (crystal: Si; face: (110); cover of the other sites: H; site: two bonded surface atoms)", "what_changes": "the reaction", "here": "SiH₂CH₃* → SiH* + CH₄(g), at two bonded surface atoms (Si–SiH₂CH₃ and Si–H)"}, {"series": "elimination from an adsorbed fragment, as the face changes (reaction: SiH₂CH₃* → SiH* + CH₄(g); crystal: Si; cover of the other sites: H)", "what_changes": "the face", "here": "(110), at two bonded surface atoms (Si–SiH₂CH₃ and Si–H)"}, {"series": "elimination from an adsorbed fragment, as the crystal changes (reaction: SiH₂CH₃* → SiH* + CH₄(g); face: (110); cover of the other sites: H; site: two bonded surface atoms)", "what_changes": "the crystal", "here": "Si, at two bonded surface atoms (Si–SiH₂CH₃ and Si–H)"}, {"series": "elimination from an adsorbed fragment, as the site's atoms change (reaction: SiH₂CH₃* → SiH* + CH₄(g); crystal: Si; face: (110); cover of the other sites: H; site: two bonded surface atoms)", "what_changes": "the site's atoms", "here": "at two bonded surface atoms (Si–SiH₂CH₃ and Si–H)"}], "method": {"slab": "The slab has 5 atomic layers, and was built at the bulk's r²SCAN+rVV10 lattice constants. Its lowest layer is held, as is the underside's ending of H. The top's reconstruction and cover were chosen, and weren't tested against others. For this record DFT relaxed all but the 24 held atoms of the slab's 90 (Si₆₁CH₂₈), in a periodic cell of 11.53 by 10.87 Å at 90° (1.25 nm²) that is 27.5 Å high.", "dft": "Plane-wave PAW DFT in our DFT code, with a cutoff of 510 eV (around which the plane waves fade out), a 2×2 mesh of k-points shifted from Γ by 0.5 and 0.5 of a step, Gaussian smearing of 0.02 eV and a dipole correction. Each gas is one molecule in a box, at the same cutoff. Structures were converged on r²SCAN+rVV10's own forces, to 0.03 eV/Å unless a doubt says otherwise, by our optimiser, in which a learned potential only chooses the next point. Each energy is then a single point with a search for lower electronic states, magnetic ones included. The values in HSE06-D3(BJ), rev-vdW-DF2, RPBE and ωB97M-V are such single points on r²SCAN+rVV10's structures, and not those methods' own minima or saddles. RPBE has no dispersion term, so can put a state that dispersion binds, as it does a large adsorbed molecule, far too high.", "search": "Paths were searched with the potential PET-MAD (PET-MAD-S 1.6, learned from r²SCAN without spin), with D3(BJ) added. From 1 choice of reacting atoms it relaxed 106 poses with the bonds half made, tried to climb from 12 of them to saddles, and drove the bonds from 10 other starts, and found 8 paths, repeats included. 2 of the lowest paths were then tried in DFT. The record gives one that runs downhill from the gas if there is one, and otherwise the lowest, preferring those without side reactions. Each saddle has a negative curvature in DFT, and was followed down on both sides. A lower path, or another reaction altogether, may exist.", "clusters": "A value “on a cluster” is the slab's in ωB97M-V, plus the named method's less ωB97M-V's on CH12Si3, which is cut from each structure around the reacting atoms, with H on its 6 cut bonds. A gas is its own cluster. Those runs are our DFT code's, all-electron and scalar-relativistic, with the functionals in x2c-TZVPPall with added diffuse functions, and with no counterpoise correction. CCSD(T) is on restricted Hartree–Fock orbitals, with a frozen core and frozen natural orbitals, in x2c-TZVPPall, and MP2 adds the step to x2c-QZVPPall with diffuse functions, without extrapolating. Whatever the cluster leaves out, such as most of a molecule's binding by dispersion, stays the hybrid's. As a test of the cut, the change from r²SCAN+rVV10 to ωB97M-V in the barrier differs by 0.01 eV between cluster and slab, or 0% of that value.", "zero_point_terms": "They are harmonic, from the vibrations of 8 atoms at and around the reacting bonds, with all the others held. Each is for r²SCAN+rVV10's own states, and needn't suit a method whose value is between others.", "warnings": "The optimiser's points go through the program's interface for dynamics, which can warn of a trajectory's energy whenever the search jumps to an unrelated structure. A real change of electronic state at a given structure shows against its single point, and is then listed as a doubt."}, "known_errors": ["This sort of step hasn't been checked against measurements. Where 17 of our saddles' energies from the gas were set against experiments, mostly for small molecules on silicon and metals, r²SCAN+rVV10 was off by 0.38 eV on average (70% of their mean size), and too low in 16. On the same structures the error was 0.30 eV (55%) in rev-vdW-DF2, 0.28 eV (51%) in RPBE.", "In 94 random steps of this kind, a second search with two to four times the tries found a path more than 0.1 eV lower, or one with no barrier, in 6, where barriers averaged 1.0 eV. Six slower ones hadn't ended, and neither search can find a mechanism that wasn't among its routes.", "On our structures, mostly of non-metals, VASP's single points repeated 133 of r²SCAN+rVV10's barriers to 0.008 eV on average (1% of their mean size), and 159 reaction energies to 0.012 eV (1%). A finer k-mesh moved such values by under 0.01 eV on average (under 1%), and by 0.17 eV at most.", "Energies are electronic ones, extrapolated to no smearing, with no zero-point, thermal or entropy terms and no spin–orbit coupling. They hold for this slab and coverage, and the slab's size wasn't varied for this case."], "reacting_bonds": {"site_and_mechanism": "the group's CH₃ leaves with one of its own H atoms", "bonds_to_form": ["C85–H89"], "bonds_to_break": ["Si84–C85", "Si84–H89"]}, "outcome": "One saddle was found on the path.", "values": [{"quantity": "barrier", "definition": "The energy of the saddle less that of the path's start. In RPBE, another of the path's saddles or minima gives a larger value, which is the one given.", "eV": {"r²SCAN+rVV10": 2.76, "CCSD(T) on a cluster": 2.92, "HSE06-D3(BJ)": 2.8, "rev-vdW-DF2": 2.58, "RPBE": 2.63, "ωB97M-V": 2.94}, "agreement": "The slab's 4 methods with dispersion span 0.36 eV, or 13% of r²SCAN+rVV10's value.", "zero_point_term_to_add_eV": {"r²SCAN+rVV10": -0.07}}, {"quantity": "reverse barrier", "definition": "The energy of the saddle less that of the path's end.", "eV": {"r²SCAN+rVV10": 0.94, "CCSD(T) on a cluster": 1.03, "HSE06-D3(BJ)": 1.06, "rev-vdW-DF2": 1.01, "RPBE": 1.07, "ωB97M-V": 1.1}, "agreement": "The slab's 4 methods with dispersion span 0.16 eV, or 17% of r²SCAN+rVV10's value.", "zero_point_term_to_add_eV": {"r²SCAN+rVV10": -0.06}}, {"quantity": "reaction energy", "definition": "The energy of the products apart less that of the surface before the step. It's negative where the step releases energy. The surface after was relaxed from this path's end, and may not be in its lowest form.", "eV": {"r²SCAN+rVV10": 1.94, "CCSD(T) on a cluster": 2.04, "HSE06-D3(BJ)": 1.91, "rev-vdW-DF2": 1.7, "RPBE": 1.48, "ωB97M-V": 2.0}, "agreement": "The slab's 4 methods with dispersion agree on the sign, and span 0.30 eV, or 15% of r²SCAN+rVV10's value. RPBE, without dispersion, has the same sign as r²SCAN+rVV10.", "zero_point_term_to_add_eV": {"r²SCAN+rVV10": -0.03}}, {"quantity": "reaction energy to the lowest product found", "definition": "The same equation's energy, to the lowest product of a separate search over sites and conformers, which a learned potential proposed and DFT relaxed. No path to that product was calculated. This case's series take this value. Its route or site, before it relaxed: the group's CH₃ leaves with one of its own H atoms. In it Si84 is bonded to H90, H79 and Si5.", "eV": {"r²SCAN+rVV10": 1.89, "HSE06-D3(BJ)": 1.88, "rev-vdW-DF2": 1.66, "RPBE": 1.44, "ωB97M-V": 2.02}, "agreement": "The slab's 4 methods with dispersion agree on the sign, and span 0.36 eV, or 19% of r²SCAN+rVV10's value. RPBE, without dispersion, has the same sign as r²SCAN+rVV10."}, {"quantity": "reaction energy before anything leaves", "definition": "The energy of the path's end less that of the surface before the step.", "eV": {"r²SCAN+rVV10": 1.8, "CCSD(T) on a cluster": 1.86, "HSE06-D3(BJ)": 1.74, "rev-vdW-DF2": 1.56, "RPBE": 1.56, "ωB97M-V": 1.82}, "agreement": "The slab's 4 methods with dispersion agree on the sign, and span 0.26 eV, or 14% of r²SCAN+rVV10's value. RPBE, without dispersion, has the same sign as r²SCAN+rVV10.", "zero_point_term_to_add_eV": {"r²SCAN+rVV10": 0.0}}, {"quantity": "desorption energy of what leaves", "definition": "The energy of the products apart less that of the path's end. It includes the surface's relaxation afterwards, and no barrier to it was searched for.", "eV": {"r²SCAN+rVV10": 0.14, "CCSD(T) on a cluster": 0.17, "HSE06-D3(BJ)": 0.17, "rev-vdW-DF2": 0.13, "RPBE": -0.08, "ωB97M-V": 0.18}, "agreement": "The slab's 4 methods with dispersion agree on the sign, and span 0.05 eV, or 36% of r²SCAN+rVV10's value. RPBE, without dispersion, has the opposite sign to r²SCAN+rVV10.", "zero_point_term_to_add_eV": {"r²SCAN+rVV10": -0.03}}], "rate_constants": {"about": "log₁₀ of rates in s⁻¹ over one saddle at one site, by harmonic transition-state theory. Each takes its method's energies, and r²SCAN+rVV10's quantum vibrations of the atoms that the zero-point terms cover, with those under 50 cm⁻¹ raised to that. The spread is that of the methods with dispersion. It isn't the whole error, since tunnelling, other paths, anharmonic motion and the other atoms' entropy are left out. None is given where a barrier is too low for the theory, or from a molecule that the method binds by under 3kT. They haven't been checked against measurements, and aren't rates of growth or etching.", "tables": [{"of": "From the path's start over the saddle.", "rates": [{"celsius": 400, "log10_per_second": {"r²SCAN+rVV10": -6.7, "CCSD(T) on a cluster": -8.0, "HSE06-D3(BJ)": -7.1, "rev-vdW-DF2": -5.4, "RPBE": -5.7, "ωB97M-V": -8.1}, "spread_in_decades": 2.7}, {"celsius": 600, "log10_per_second": {"r²SCAN+rVV10": -2.0, "CCSD(T) on a cluster": -3.0, "HSE06-D3(BJ)": -2.3, "rev-vdW-DF2": -1.0, "RPBE": -1.3, "ωB97M-V": -3.1}, "spread_in_decades": 2.1}, {"celsius": 800, "log10_per_second": {"r²SCAN+rVV10": 0.9, "CCSD(T) on a cluster": 0.1, "HSE06-D3(BJ)": 0.7, "rev-vdW-DF2": 1.7, "RPBE": 1.6, "ωB97M-V": 0.0}, "spread_in_decades": 1.7}, {"celsius": 1000, "log10_per_second": {"r²SCAN+rVV10": 2.9, "CCSD(T) on a cluster": 2.3, "HSE06-D3(BJ)": 2.8, "rev-vdW-DF2": 3.6, "RPBE": 3.5, "ωB97M-V": 2.2}, "spread_in_decades": 1.4}]}]}, "states": {"about": "All of these are r²SCAN+rVV10's, unless a key names another method. An atom's number is its place in the cell, and a bonded neighbour is any atom within about 1.3 times the sum of the covalent radii, which at a saddle can be a mere contact. Energies count from the surface before the step, with any arriving gas far away. An imaginary wavenumber is from DFT's curvature along a direction that the optimiser's model gave, so its size is a lower limit. Stiff vibrations are the harmonic ones above 1300 cm⁻¹, of the atoms around the reacting bonds alone. Bader's charges are left out where their basins were doubtful, and on a slab with covalent bonds between like atoms, where their signs can mislead. Löwdin's are on another scale, and are too positive by the electrons that their orbitals miss, as their mean shows. A slab's gap and edges are those of the whole thin slab at its k-points, surface states and underside included, so they aren't the material's own. Those points omit Γ, so they can overstate even the slab's gap, and serve only to compare states. Where a molecule has no bound empty level, its LUMO is a state of its box. The dipole is the whole cell's, and is positive where its positive end is on top.", "in_order": [{"state": "the surface before the step", "is": "a minimum", "energy_eV": 0.0, "lengths_Å": {"C85–H89": 2.75, "Si84–C85": 1.88, "Si84–H89": 1.49}, "stiff_vibrations_per_cm": [1451, 1455, 2200, 2207, 3030, 3110, 3119], "bonded_neighbours_Å": {"Si84": "H89 1.49, H90 1.49, C85 1.88, Si5 2.36", "C85": "H88 1.09, H87 1.09, H86 1.09, Si84 1.88", "H89": "Si84 1.49"}, "loewdin_charges_e": {"Si84": 0.6, "C85": -0.74, "H89": -0.09, "mean of all atoms": 0.04}, "gap_eV": {"r²SCAN+rVV10": 2.05, "HSE06-D3(BJ)": 2.49}, "band_edges_from_the_vacuum_eV": {"r²SCAN+rVV10": {"highest_filled": -5.13, "lowest_empty": -3.08}, "HSE06-D3(BJ)": {"highest_filled": -5.37, "lowest_empty": -2.89}}, "dipole_e_Å": 0.11}, {"state": "the path's start", "is": "a minimum", "energy_eV": -0.02, "lengths_Å": {"C85–H89": 2.76, "Si84–C85": 1.87, "Si84–H89": 1.49}, "stiff_vibrations_per_cm": [1452, 1454, 2185, 2219, 3027, 3108, 3113], "bonded_neighbours_Å": {"Si84": "H90 1.48, H89 1.49, C85 1.87, Si5 2.36", "C85": "H88 1.09, H87 1.09, H86 1.09, Si84 1.87", "H89": "Si84 1.49"}, "loewdin_charges_e": {"Si84": 0.6, "C85": -0.74, "H89": -0.09, "mean of all atoms": 0.04}, "gap_eV": {"r²SCAN+rVV10": 2.05, "HSE06-D3(BJ)": 2.48}, "dipole_e_Å": 0.11}, {"state": "the saddle", "is": "a saddle", "energy_eV": 2.73, "lengths_Å": {"C85–H89": 1.51, "Si84–C85": 2.28, "Si84–H89": 1.52}, "angles_deg": {"Si84–C85–H89": 41, "Si84–H89–C85": 98}, "imaginary_wavenumber_per_cm": 1175, "stiff_vibrations_per_cm": [1442, 1456, 2118, 2180, 3051, 3153, 3191], "bonded_neighbours_Å": {"Si84": "H90 1.49, H89 1.52, C85 2.28, Si5 2.34", "C85": "H87 1.08, H88 1.09, H86 1.09, Si84 2.28", "H89": "Si84 1.52"}, "loewdin_charges_e": {"Si84": 0.17, "C85": -0.57, "H89": 0.11, "mean of all atoms": 0.04}, "gap_eV": {"r²SCAN+rVV10": 1.97, "HSE06-D3(BJ)": 2.42}, "dipole_e_Å": 0.16}, {"state": "the path's end", "is": "a minimum", "energy_eV": 1.8, "lengths_Å": {"C85–H89": 1.09, "Si84–C85": 3.46, "Si84–H89": 2.94}, "bonded_neighbours_Å": {"Si84": "H90 1.52, H78 1.86, Si5 2.44", "C85": "H88 1.09, H86 1.09, H87 1.09, H89 1.09", "H89": "C85 1.09"}, "loewdin_charges_e": {"Si84": 0.09, "C85": -0.64, "H89": 0.19, "mean of all atoms": 0.04}, "gap_eV": {"r²SCAN+rVV10": 1.66, "HSE06-D3(BJ)": 2.16}, "dipole_e_Å": -0.04, "other_bonds_since_the_reactants": "H78–Si84 formed"}, {"state": "the surface after the step", "is": "a minimum", "stiff_vibrations_per_cm": [2027], "bonded_neighbours_Å": {"Si84": "H90 1.52, H78 1.84, Si5 2.44"}, "loewdin_charges_e": {"Si84": 0.08, "mean of all atoms": 0.04}, "gap_eV": {"r²SCAN+rVV10": 1.58, "HSE06-D3(BJ)": 2.09}, "band_edges_from_the_vacuum_eV": {"r²SCAN+rVV10": {"highest_filled": -5.33, "lowest_empty": -3.75}, "HSE06-D3(BJ)": {"highest_filled": -5.58, "lowest_empty": -3.49}}, "dipole_e_Å": -0.1, "other_bonds_since_the_reactants": "H78–Si84 formed"}, {"state": "the leaving gas", "is": "a molecule of CH₄", "lengths_Å": {"C85–H89": 1.09}, "bonded_neighbours_Å": {"C85": "H86 1.09, H88 1.09, H89 1.09, H87 1.09", "H89": "C85 1.09"}, "loewdin_charges_e": {"C85": -0.65, "H89": 0.21, "mean of all atoms": 0.04}, "homo_lumo_gap_eV": {"r²SCAN+rVV10": 9.74, "HSE06-D3(BJ)": 10.18}}]}, "structures": {"about": "Positions in Å of the reacting groups and the atoms that hold them, with the vacuum along +z. The slab is periodic in its plane, so two bonded atoms may be printed a cell apart. The minima and saddles are r²SCAN+rVV10's.", "the path's start": "Si5 5.78 2.72 14.93; H78 3.74 5.96 16.08; Si84 5.92 3.64 17.10; C85 4.90 2.59 18.27; H86 5.02 2.95 19.30; H87 3.84 2.63 18.01; H88 5.22 1.55 18.24; H89 7.35 3.59 17.50; H90 5.49 5.06 17.18", "the saddle": "Si5 5.76 2.68 14.94; H78 3.82 5.96 16.09; Si84 6.01 3.80 16.99; C85 5.54 1.88 18.13; H86 5.72 1.88 19.20; H87 4.48 1.89 17.93; H88 6.04 1.05 17.65; H89 6.63 2.92 18.07; H90 4.74 4.37 17.51", "the path's end": "Si5 5.66 2.87 14.97; H78 4.22 5.74 16.00; Si84 5.29 4.45 16.80; C85 5.92 1.61 18.66; H86 6.03 1.55 19.75; H87 4.92 1.94 18.42; H88 6.09 0.63 18.22; H89 6.66 2.31 18.27; H90 3.94 3.79 17.09"}, "run_times": ["relaxations with the learned potential PET-MAD and D3(BJ) (90 atoms): 20 s on 8 vCPUs (Intel Xeon).", "search for the step's paths with the learned potential PET-MAD and D3(BJ) (90 atoms): 1,497 s on 16 vCPUs (AMD EPYC).", "r²SCAN+rVV10 relaxation in our DFT code, with the learned potential PET-MAD choosing the steps, 5 runs (85 to 90 atoms): 45 to 78 s each on 16 vCPUs (AMD EPYC, Intel Xeon).", "r²SCAN+rVV10 single point in our DFT code, with a search for lower electronic states, 9 runs (85 to 90 atoms): 62 to 177 s each on 16 vCPUs (AMD EPYC, Intel Xeon, Intel Xeon 6975P-C).", "r²SCAN+rVV10 search for saddles and their ends in our DFT code, with the learned potential PET-MAD choosing the steps (90 atoms): 476 s on 16 vCPUs (AMD EPYC).", "search for the lowest product with the learned potential PET-MAD and D3(BJ) (90 atoms): 91 s on 16 vCPUs (Intel Xeon).", "r²SCAN+rVV10 relaxation of a molecule in our DFT code, with the learned potential PET-MAD choosing the steps (5 atoms): 24 s on 8 vCPUs (AMD EPYC).", "r²SCAN+rVV10 single point of a molecule in our DFT code, with a search for lower electronic states (5 atoms): 20 s on 8 vCPUs (AMD EPYC).", "rev-vdW-DF2 single point in our DFT code, with a search for lower electronic states, 2 runs (85 to 90 atoms): 53 to 72 s each on 16 vCPUs (AMD EPYC, AMD EPYC 9755).", "RPBE single point in our DFT code, with a search for lower electronic states, 2 runs (85 to 90 atoms): 41 to 79 s each on 16 vCPUs (AMD EPYC, AMD EPYC 9755).", "HSE06-D3(BJ) single point in our DFT code, with a search for lower electronic states (85 atoms): 21 s on one H100.", "ωB97M-V single point in our DFT code, with a search for lower electronic states (85 atoms): 46 s on one H100.", "rev-vdW-DF2 single point of a molecule in our DFT code, with a search for lower electronic states (5 atoms): 18 s on 8 vCPUs (AMD EPYC).", "RPBE single point of a molecule in our DFT code, with a search for lower electronic states (5 atoms): 10 s on 8 vCPUs (AMD EPYC).", "HSE06-D3(BJ) single point of a molecule in our DFT code, with a search for lower electronic states (5 atoms): 17 s on 8 vCPUs (AMD EPYC).", "ωB97M-V single point of a molecule in our DFT code, with a search for lower electronic states (5 atoms): 46 s on 8 vCPUs (AMD EPYC).", "HSE06-D3(BJ) single point in our DFT code, with a search for lower electronic states (90 atoms): 20 s on one H200.", "ωB97M-V single point in our DFT code, with a search for lower electronic states (90 atoms): 44 s on one H200.", "rev-vdW-DF2 single points on 4 structures in our DFT code, with a search for lower electronic states (90 atoms): 172 s on 16 vCPUs (AMD EPYC).", "RPBE single points on 4 structures in our DFT code, with a search for lower electronic states (90 atoms): 194 s on 16 vCPUs (AMD EPYC).", "HSE06-D3(BJ) single points on 4 structures in our DFT code, with a search for lower electronic states (90 atoms): 56 s on one H200.", "ωB97M-V single points on 4 structures in our DFT code, with a search for lower electronic states (90 atoms): 158 s on one H200.", "r²SCAN+rVV10 force constants by finite differences in our DFT code, 5 runs (85 to 90 atoms): 144 to 515 s each on 16 vCPUs (AMD EPYC).", "r²SCAN+rVV10 force constants by finite differences in our DFT code (5 atoms): 105 s on 8 vCPUs (AMD EPYC).", "single points of a molecule or a capped cluster in HSE06-D3(BJ), ωB97M-V, r²SCAN+rVV10, in a triple-zeta basis, in our DFT code, 6 runs (5 to 16 atoms): 8 to 13 s each on 8 vCPUs (AMD EPYC).", "CCSD(T) of a molecule or a capped cluster in a triple-zeta basis, with MP2 in a quadruple-zeta one, in our DFT code, 6 runs (5 to 16 atoms): 5 to 113 s each on 8 vCPUs (AMD EPYC)."]}